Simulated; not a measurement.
{"formula": "Ga2PoSe2", "space_group": "I4_1md", "property": "effective masses", "method": {"name": "r²SCAN+rVV10 without spin–orbit coupling or phonons, as the bare bands' conductivity masses, averaged over each edge's carriers at 300 K", "program": "The DFT code and BoltzTraP2 26.3.1", "known_error": "Without spin–orbit coupling, masses in compounds of Tl, Pb, Bi, Po or At can be far off, and in our tests on two lead chalcogenides were about four times the measured ones or more."}, "notes": ["A carrier's mass is the harmonic mean over directions.", "The distance to the next band is the least at one k-point, among the states within 0.1 eV of the edge.", "Spin–orbit coupling on its heavy atoms can change the masses markedly.", "Spin–orbit coupling splits a degenerate valence top, and can make the holes' density-of-states mass lighter.", "Coordinates of k are in the reciprocal axes of the conventional cell.", "The remaining notes are on the crystal's structure and ground state.", "Nearly all the compounds of Po from which the hull is built are copies of like elements' compounds, so a missing competing phase is likelier than usual.", "Without spin–orbit coupling, the gap in r²SCAN+rVV10 of a compound of Pb, Bi or Po can be far wider than the real one, as it is in PbTe and Bi₂Te₃.", "With spin–orbit coupling a gap in r²SCAN+rVV10 is usually too narrow, so it needn't be nearer the real one than the gap without."], "structure": {"cell": {"a": 7.372, "c": 10.564}, "sites": [["Ga", "8b", 0, 0.2228, 0], ["Po", "4a", 0, 0, 0.5886], ["Se", "8b", 0, 0.2519, 0.228]], "relaxed_in": "r²SCAN+rVV10", "starting_structure": "a guess, made by putting other elements into another crystal's structure, with its cell estimated from like compounds, by learned potentials and a fit to DFT's volumes"}, "values": {"electron_mass_mₑ": 0.35, "electron_masses_by_direction_mₑ": {"in the ab plane": 0.34, "along c": 0.38}, "electron_density_of_states_mass_mₑ": 0.87, "effective_density_of_conduction_states_at_300_K_per_cm3": 2e+19, "conduction_bottom_at": "zone-boundary point k = (0.5, 0, 0.5)", "distance_to_the_next_conduction_band_eV": 1.03, "hole_mass_mₑ": 1.3, "hole_masses_by_direction_mₑ": {"in the ab plane": 1.4, "along c": 1.1}, "hole_density_of_states_mass_mₑ": 1.9, "effective_density_of_valence_states_at_300_K_per_cm3": 6.7e+19, "valence_top_at": "Γ", "distance_to_the_next_valence_band_eV": 0.0}, "ground_state": {"method": "r²SCAN+rVV10", "program": "dft", "energy_above_hull_meV_per_atom": 0, "magnetic_order": "none"}, "notes_on_the_results": {"notes": ["Two bands meet at the valence top, to within 5 meV."]}, "run_times": {"this_property": ["r²SCAN+rVV10 single point with band energies (10 atoms, 3×3×3 k-mesh, bands at 27 k-points): 44 s on 4 vCPUs (Intel Xeon).", "r²SCAN+rVV10 single point with band energies, 5 runs (10 atoms, 3×3×3 k-mesh): from 15 s (bands at 137 k-points) to 78 s (bands at 320 k-points) on 16 vCPUs, summing to 3.9 min.", "BoltzTraP2, band interpolation and Boltzmann transport (10 atoms, 6 bands, 522 irreducible k-points): 12 s on 4 vCPUs (Intel Xeon).", "Together these used 67 vCPU-minutes."]}}